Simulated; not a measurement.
{"formula": "CaMgGe2O6", "space_group": "C2/c", "property": "band gap", "method": {"name": "HSE06, without phonons or spin–orbit coupling, but for the values that name the coupling", "program": "dft"}, "notes": ["Coordinates of k are in the reciprocal axes of the conventional cell.", "The remaining notes are on the crystal's structure and ground state.", "A crystal with this formula and space group has been made, but this one began from another, predicted structure, and needn't have the same arrangement of atoms."], "values": {"band_gap_eV": 4.56, "gap_type": "indirect", "valence_top_at": "zone-boundary point k = (1, 0, 0)", "conduction_bottom_at": "Γ", "least_direct_gap_eV": 4.68, "least_direct_gap_at": "Γ", "band_gap_with_spin_orbit_eV": 4.56}, "structure": {"cell": {"a": 9.822, "b": 9.624, "c": 5.257, "beta": 99.75}, "sites": [["Ca", "4e", 0, 0.0988, 0.25], ["Mg", "4e", 0, 0.7221, 0.25], ["Ge", "8f", 0.1973, 0.4098, 0.2764], ["O", "8f", 0.1113, 0.2781, 0.1023], ["O", "8f", 0.1238, 0.1036, 0.6614], ["O", "8f", 0.1467, 0.4329, 0.5918]], "relaxed_in": "r²SCAN", "starting_structure": "a calculated one from the Alexandria database"}, "ground_state": {"method": "r²SCAN", "program": "dft", "energy_above_hull_meV_per_atom": 70, "band_gap_eV": 3.43, "magnetic_order": "none"}, "notes_on_the_results": {"notes": ["Spin–orbit coupling doesn't change the gap in r²SCAN on this structure, and so is taken not to change HSE06's.", "The remaining notes are on the crystal's structure and ground state.", "The crystal lies 70 meV per atom above another structure of this formula, one from OQMD in space group C2/c too but with its atoms arranged differently."], "on_the_method": {"known_error": "In our tests on crystals other than halides to which it gave 4 to 6 eV, HSE06 missed 14 measured band gaps by 0.4 eV on average, nearly always too narrow, and 28 edges of absorption by as much, either way."}}, "run_times": {"this_property": ["HSE06 single point with band energies (20 atoms, 24 k-points, bands at 3 k-points): 26 s on 16 vCPUs (AMD EPYC).", "r²SCAN+SOC single point with band energies (20 atoms, 40 k-points, with a search for the band edges over many further k-points): 24 s on 16 vCPUs (AMD EPYC).", "Together these used 13 vCPU-minutes.", "Of these, the runs added for a study of the band edges with spin–orbit coupling (methods run: r²SCAN+SOC) used 6.4 vCPU-minutes.", "A calculation may also rest on runs that weren't added for it."]}}